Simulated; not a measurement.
{"formula": "Ba2Ag4ZnGa3", "space_group": "P-4m2", "property": "Bader charges", "method": {"name": "r²SCAN, with Bader's analysis of the density", "program": "our DFT code", "known_error": "In our tests on over 100 crystals, our DFT code's and VASP's mean charges of an element differed by 0.01 e in the median, and by about 0.3 e at most, in perchlorates, where our DFT code's match a calculation with all the electrons."}, "notes": ["Sites are numbered by element in the order of the structure's list, and are given only where an element's atoms differ by 0.05 e or more.", "A Bader charge is not an oxidation state: in a salt it's usually smaller, and in an alloy it also counts how the atoms share the space.", "Our own script averages the atoms' charges, and gives any maximum of the density on a bond between two like atoms of a non-metal or metalloid to those atoms.", "Electrons between the atoms, as in an electride, count as an atom's unless the density has a maximum there."], "structure": {"cell": {"a": 4.746, "c": 10.386}, "sites": [["Ba", "2g", 0, 0.5, 0.2532], ["Ag", "1a", 0, 0, 0], ["Ag", "1b", 0.5, 0.5, 0], ["Ag", "2g", 0, 0.5, 0.6232], ["Zn", "1c", 0.5, 0.5, 0.5], ["Ga", "1d", 0, 0, 0.5], ["Ga", "2g", 0, 0.5, 0.8824]], "relaxed_in": "r²SCAN", "starting_structure": "a calculated one from the Alexandria database"}, "values": {"mean_charges_e": {"Ba": 1.27, "Ag": -0.59, "Zn": 0.03, "Ga": -0.07}, "charges_of_unlike_sites_e": {"Ag1": -0.5, "Ag2": -0.51, "Ag3": -0.67}, "mean_basin_volumes_Å3": {"Ba": 26.8, "Ag": 24.6, "Zn": 18.9, "Ga": 21.0}}, "ground_state": {"method": "r²SCAN", "program": "our DFT code", "energy_above_hull_meV_per_atom": 59, "magnetic_order": "none"}, "run_times": {"this_property": ["Our DFT code, r²SCAN single point with Bader charges (10 atoms, 384 k-points): 44 s on 4 vCPUs (AMD EPYC)."]}}